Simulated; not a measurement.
{"formula": "C22H30NiS4", "space_group": "P-1", "property": "Bader charges", "method": {"name": "r²SCAN+rVV10, with Bader's analysis of the density", "program": "our DFT code", "known_error": "In our tests on over 100 crystals, our DFT code's and VASP's mean charges of an element differed by 0.01 e in the median, and by about 0.3 e at most, in perchlorates, where our DFT code's match a calculation with all the electrons."}, "notes": ["Sites are numbered by element in the order of the structure's list, and are given only where an element's atoms differ by 0.05 e or more.", "A Bader charge is not an oxidation state: in a salt it's usually smaller, and in an alloy it also counts how the atoms share the space.", "Our own script averages the atoms' charges, and gives any maximum of the density on a bond between two like atoms of a non-metal or metalloid to those atoms."], "caution": "The crystal's structure or ground state is in some doubt; see the notes after the results.", "structure": {"cell": {"a": 7.017, "b": 8.255, "c": 10.366, "alpha": 70.78, "beta": 73.83, "gamma": 90.14}, "sites": [["Ni", "1a", 0, 0, 0], ["C", "2i", 0.0625, 0.4076, 0.8586], ["C", "2i", 0.1382, 0.6423, 0.1552], ["C", "2i", 0.1775, 0.5136, 0.2866], ["C", "2i", 0.2078, 0.8671, 0.4585], ["C", "2i", 0.2449, 0.8162, 0.5902], ["C", "2i", 0.3102, 0.6636, 0.0218], ["C", "2i", 0.3265, 0.9333, 0.1906], ["C", "2i", 0.3552, 0.8661, 0.3366], ["C", "2i", 0.429, 0.7614, 0.6016], ["C", "2i", 0.4245, 0.2415, 0.5193], ["C", "2i", 0.4613, 0.1893, 0.6512], ["H", "2i", 0.0547, 0.5267, 0.8837], ["H", "2i", 0.0547, 0.4965, 0.3833], ["H", "2i", 0.0636, 0.9077, 0.4496], ["H", "2i", 0.1309, 0.8194, 0.6847], ["H", "2i", 0.1779, 0.4332, 0.7564], ["H", "2i", 0.1921, 0.3889, 0.271], ["H", "2i", 0.2882, 0.7625, 0.9284], ["H", "2i", 0.3157, 0.5533, 0.3019], ["H", "2i", 0.28, 0.2825, 0.5122], ["H", "2i", 0.3174, 0.5403, 0.0033], ["H", "2i", 0.3214, 0.0731, 0.1563], ["H", "2i", 0.3468, 0.1889, 0.7465], ["H", "2i", 0.4529, 0.6953, 0.0355], ["H", "2i", 0.4489, 0.906, 0.1116], ["H", "2i", 0.4576, 0.7214, 0.7046], ["S", "2i", 0.09, 0.8518, 0.1826], ["S", "2i", 0.131, 0.24, -0.0011]], "relaxed_in": "r²SCAN+rVV10", "starting_structure": "a measured one from the Crystallography Open Database"}, "values": {"mean_charges_e": {"Ni": 0.52, "C": -0.05, "H": 0.05, "S": -0.21}, "charges_of_unlike_sites_e": {"C1": -0.1, "C2": -0.01, "C3": -0.02, "C4": -0.05, "C5": -0.04, "C6": -0.05, "C7": -0.12, "C8": -0.03, "C9": -0.03, "C10": -0.03, "C11": -0.05, "H1": 0.07, "H2": 0.02, "H3": 0.04, "H4": 0.06, "H5": 0.04, "H6": 0.02, "H7": 0.03, "H8": 0.03, "H9": 0.04, "H10": 0.03, "H11": 0.09, "H12": 0.06, "H13": 0.03, "H14": 0.07, "H15": 0.04, "S1": 0.0, "S2": -0.42}, "mean_basin_volumes_Å3": {"Ni": 14.6, "C": 10.3, "H": 6.6, "S": 23.4}}, "ground_state": {"method": "r²SCAN+rVV10", "program": "our DFT code", "energy_above_hull_meV_per_atom": 106, "magnetic_order": "none"}, "notes_on_the_results": {"notes": ["The remaining notes are on the crystal's structure and ground state.", "In our tests on crystals of molecules, so narrow a gap in r²SCAN+rVV10 was typically 40 to 50% narrower than HSE06's."]}, "run_times": {"this_property": ["Our DFT code, r²SCAN+rVV10 single point with Bader charges (57 atoms, 84 k-points): 32 s on 16 vCPUs (AMD EPYC)."]}}